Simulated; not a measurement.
{"formula": "HfPd2Cu", "space_group": "Pmmn", "property": "plasma frequency and Fermi velocity", "method": {"name": "r²SCAN", "program": "The DFT code and BoltzTraP2 26.3.1", "known_error": "In our tests on 28 metals, its plasma frequencies missed the measured ones by 13% in the median and were mostly too high, most of all in the magnets Fe and FeSn, at 1.7 and 2.6 times the measured."}, "notes": ["BoltzTraP2 interpolated the bands from 288 irreducible k-points. The sums over the Fermi surface are at 300 K, without spin–orbit coupling. The plasma frequency is Drude's, unscreened. All electrons are taken to have one mean free path λ, which isn't calculated. Correlations that make electrons heavier are left out."], "caution": "The crystal's structure or ground state is in some doubt; see the notes after the results.", "structure": {"origin_choice": 2, "cell": {"a": 4.567, "b": 5.55, "c": 4.827}, "sites": [["Hf", "2a", 0.25, 0.25, 0.1574], ["Pd", "4e", 0.25, 0.5003, 0.6745], ["Cu", "2b", 0.25, 0.75, 0.187]], "relaxed_in": "r²SCAN", "starting_structure": "a calculated one from the Alexandria database"}, "values": {"plasma_frequency_eV": 5.11, "rms_fermi_velocity_1e5_m_per_s": 6.26, "resistivity_times_mean_free_path_1e-16_ohm_m2": 12.6, "lowest_plasma_frequency_eV": 4.13, "highest_plasma_frequency_eV": 5.71, "resistivity_times_mean_free_path_along_best_axis_1e-16_ohm_m2": 10.5, "resistivity_times_mean_free_path_along_worst_axis_1e-16_ohm_m2": 18.2}, "ground_state": {"method": "r²SCAN", "program": "dft", "energy_above_hull_meV_per_atom": 32, "magnetic_order": "none"}, "notes_on_the_results": {"notes": ["The plasma frequency is 5.71 eV along a, 5.36 along b and 4.13 along c, with a root mean square of 5.11. On their own k-mesh, these sums have 0.39 states per eV and atom at the Fermi level.", "The resistivity times λ is 10.5 × 10⁻¹⁶ Ω m² along a, 11.5 along b and 18.2 along c, with a harmonic mean of 12.6.", "The remaining notes are on the crystal's structure and ground state.", "Another structure of this formula, one from OQMD in space group I4/mmm, lies 11 meV per atom below the crystal."]}, "run_times": {"this_property": ["r²SCAN single point with band energies (8 atoms, 360 k-points, bands at 112 k-points): 22 s on 4 vCPUs (AMD EPYC).", "r²SCAN single point with band energies, 2 runs (8 atoms, 360 k-points): 9 s (bands at 288 k-points) and 12 s (bands at 320 k-points) on 16 vCPUs (AMD EPYC).", "BoltzTraP2, band interpolation and Boltzmann transport, 2 runs (8 atoms, 6 bands): 7 s (112 irreducible k-points) and 8 s (288 irreducible k-points) on 4 vCPUs (Intel Xeon).", "Together these used 8.1 vCPU-minutes."]}}